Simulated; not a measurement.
{"formula": "CePtBi", "space_group": "F-43m", "property": "quasiparticle band gap", "method": {"name": "G₀W₀ from HSE06, without phonons or spin–orbit coupling", "program": "VASP 6.6.1", "known_error": "In our one test on a compound of trivalent cerium, Ce₂O₃, G₀W₀ lay 0.8 eV under the measured optical gap from r²SCAN, and 0.2 above it from HSE06."}, "notes": ["The remaining notes are on the crystal's structure and ground state.", "r²SCAN leaves the 4f electron of trivalent Ce at the Fermi level, which can make an insulator a metal. A partly filled 4f shell has several states in r²SCAN, and a calculation can end in one that is up to 0.1 eV per atom above the lowest.", "r²SCAN+rVV10 can choose the wrong magnetic order, or give one to a crystal that really has none."], "caution": "The crystal's structure or ground state is in some doubt; see the notes after the results.", "values": {"band_gap_eV": null}, "structure": {"cell": {"a": 6.831}, "sites": [["Ce", "4a", 0, 0, 0], ["Pt", "4c", 0.25, 0.25, 0.25], ["Bi", "4b", 0.5, 0.5, 0.5]], "relaxed_in": "r²SCAN+rVV10", "starting_structure": "a calculated one from the Materials Project"}, "ground_state": {"method": "r²SCAN+rVV10", "program": "our DFT code", "energy_above_hull_meV_per_atom": 0, "band_gap_eV": 0.14, "band_gap_with_spin_orbit_eV": 0.14, "magnetic_order": "antiferromagnetic"}, "notes_on_the_results": {"notes": ["G₀W₀ gives no result, since VASP's run in HSE06 ended with no gap, and so would screen the crystal as a metal.", "The remaining notes are on the crystal's structure and ground state.", "In our tests on intermetallic compounds and pnictides of trivalent Ce, HSE06 closed so narrow a gap in about half, and widened it in most others. So the gap in r²SCAN+rVV10 can be too wide as well as too narrow, and the crystal may be a metal."]}, "run_times": {"this_property": ["Our DFT code, HSE06 single point with band energies, 6 runs (6 atoms, 75 k-points, spin-polarised): from 1.9 min (bands at 5 k-points) to 7.7 min (bands at 10 k-points) on 16 vCPUs (AMD EPYC), summing to 19 min.", "Our DFT code, PBEsol+U single point, 2 runs (6 atoms, 3×3×3 k-mesh, spin-polarised): 8 to 10 s each on 4 vCPUs (AMD EPYC).", "Our DFT code, PBEsol+U search for the lowest filling of the orbitals (6 atoms, 3×3×3 k-mesh, spin-polarised, light settings): 25 s on 4 vCPUs (AMD EPYC)."]}}